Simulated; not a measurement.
{"film": "amorphous In–Ga oxide (In:Ga = 1:5)", "defect": "one H in an oxygen vacancy", "method": "Plane-wave PAW DFT in VASP 6.6.1, with the potentials In_d, Ga_d_GW, Zn, O and H, at 450 eV, in a periodic amorphous cell of about 72 metal atoms, made self-consistent at the one k-point (¼, ¼, ¼). Each run begins with a rough one in PBEsol, which in a charged cell gives a BRMIX warning, as it starts from neutral atoms. Every run is a single point at a structure that r²SCAN relaxed in our DFT code, in a cell that a learned potential had quenched. A defect's structure is a minimum from a search about one site. It needn't be the lowest there, nor its charge the stable one. The cell has one defect for about 100 O, and a uniform background cancels any charge. Its O are matched to the perfect film's by the least movement, which also names any vacant site, and a distance from the defect is from the nearest of that site and its H. r²SCAN and LAK are meta-GGAs, and HSE06 is a screened hybrid. A quadrupole coupling, as NMR sees it, is C_Q = eQV_zz/h, where V_zz is the largest principal value in size of the electric field gradient at the nucleus, with the atoms at rest and no spin. η is that tensor's asymmetry, from 0 to 1, and near 1 the sign of C_Q means little. Q is 2.85783 for ²H, −25.58 for ¹⁷O, 772 for ¹¹⁵In, 107 for ⁷¹Ga and 122 for ⁶⁷Zn, in mb (Pyykkö, Mol. Phys. 116, 1328, 2018), the last good to 8%. The cores are frozen, so their polarisation is left out. The atoms described are any H, any hydroxyl's O, the nearest metal to any H on metal and, where electrons are trapped, the nearby metal or pair of metals whose spheres gain most s electrons in r²SCAN. Beside an H, those must also match the metals that hold the electrons in our DFT code. If that leaves no O or no metal, the most changed one is added, which is that within 4 Å whose 1s level the defect moves most, up or down. In, Ga and Zn count as bonded to O within 2.65, 2.35 and 2.5 Å, and to H within 2.45, 2.2 and 2.25, and H to O within 1.3.", "film's_making": "The film is modelled by 8 cubic, periodic and stoichiometric cells of 180 atoms, with no surface and no hydrogen of their own. A learned potential cooled each from a melt, at 10 K/ps from 1,900 to 700 K, at no pressure. r²SCAN relaxed the cells to zero pressure, though a cube keeps a shear stress of about 1 GPa, and aged them: it put a vacancy (neutral, and +2) or a proton at each O, or a hydride beside each metal atom, relaxed, undid that and relaxed again, and kept any form that was over 0.04 eV lower with no O–O or metal–metal bond. A wider search can still find lower ones. A sputtered or ALD film isn't made so, and its structure may differ.", "known_errors": "Against PySCF's r²SCAN with all electrons in 11 small molecules, the gradients at In, Ga and Zn were on average 10 to 12% too small with the usual potentials, and 2 to 4% with semicore ones, which free the next s and p shells. With either they were about 4% too small at O, and 3% too large at H. In four cells of amorphous InGaZnO₄, semicore potentials raised In's by 10%, Ga's by 9% and Zn's by 4%. No value here is corrected for that. In five defects' cells with the usual potentials, a cutoff of 600 eV or four k-points moved an element's in r²SCAN by under 1% on average. No larger cell was tried, and no second code has repeated a film.", "lab_check": "Against seven measured couplings of Zn, Ga and O in crystalline oxides and hydroxides, r²SCAN's median miss was 20%, which misses our bar of 15%, LAK's 20% and HSE06's 18%. r²SCAN's were 20 to 26% too small at three Ga, 43% at the one Zn, and up to 17% too large at three O. With semicore potentials, which we tried afterwards, its median miss was 18%. We found none at In or H, or in a film.", "series": "Quadrupole couplings: single H atoms in oxygen vacancies in amorphous In–Ga oxide (In:Ga = 1:5)", "cell": {"name": "cell 5, site 128", "atoms_with_no_defect": "In12 Ga60 O108", "side_Å": 12.96, "film's_density_g/cm³": 5.5}, "charge": "+1", "hydrogen_is": "H on metal", "metals_about_the_vacant_site_in_the_perfect_film": "InGa2", "atoms_within_4_Å_of_the_defect_or_described_below,_by_their_numbers_in_this_cell,_xyz_in_Å": "the vacant site: -0.15 0.22 -0.40; H 179: 0.00 0.00 0.00; Ga 26: 1.43 0.75 -0.04; In 2: -1.69 0.23 0.97; O 88: 1.04 1.69 -1.59; Ga 66: -0.83 1.77 -1.93; O 120: -2.16 1.43 -0.67; O 122: -0.68 -1.13 2.19; O 150: 0.55 -2.55 -0.37; O 160: 2.73 -0.50 -0.37; O 74: 1.99 1.37 1.58; O 151: -0.74 2.22 1.96; O 132: -1.16 0.55 -3.26; Ga 17: 2.23 -2.15 0.25; O 147: -1.64 -1.96 -2.22; Ga 44: 0.12 -2.46 -2.16; In 0: -1.05 -2.94 1.01; O 140: -2.81 -1.81 0.38; O 73: 2.22 -1.69 2.04; O 169: 1.07 -1.36 -3.29; In 3: 0.74 1.29 3.39; Ga 22: -2.70 -0.58 -3.07; Ga 25: 2.19 1.56 -3.11; O 83: -0.91 3.62 -2.01; O 91: -3.03 0.91 2.34", "nuclei": [{"nucleus": "²H of atom 179", "is": "an H on metal", "neighbours_(and_how_many_O_each_metal_has)": "Ga at 1.61 Å (3 O), In at 1.97 Å (5 O); nearest O at 2.54 and 2.55 Å", "C_Q_MHz": {"r²SCAN": 0.082, "LAK": 0.085, "HSE06": 0.084}, "η": {"r²SCAN": 0.12, "LAK": 0.11, "HSE06": 0.12}}, {"nucleus": "¹⁷O of atom 120", "is": "the most changed O within 4 Å", "neighbours_(and_how_many_O_each_metal_has)": "Ga at 1.86 Å (4 O), Ga at 1.90 Å (4 O), In at 2.09 Å (5 O)", "from_the_defect_Å": 2.36, "in_the_perfect_film": "Ga at 1.83 Å (4 O), Ga at 1.90 Å (5 O), In at 2.11 Å (6 O)", "moved_from_there_Å": 0.23, "in_the_perfect_film_in_r²SCAN": {"C_Q_MHz": 4.93, "η": 0.4}, "C_Q_MHz": {"r²SCAN": 6.33, "LAK": 5.93, "HSE06": 6.56}, "η": {"r²SCAN": 0.29, "LAK": 0.32, "HSE06": 0.28}}, {"nucleus": "⁷¹Ga of atom 26", "is": "the nearest metal to an H on metal", "neighbours": "O at 1.82, 1.83 and 1.86 Å; H at 1.61 Å; nearest metal Ga at 3.02 Å", "from_the_defect_Å": 1.61, "in_the_perfect_film": "O at 1.82, 1.83, 1.84 and 1.86 Å; nearest metal Ga at 2.86 Å", "moved_from_there_Å": 0.16, "in_the_perfect_film_in_r²SCAN": {"C_Q_MHz": -17.6, "η": 0.42}, "C_Q_MHz": {"r²SCAN": -17.3, "LAK": -17.1, "HSE06": -17.8}, "η": {"r²SCAN": 0.75, "LAK": 0.76, "HSE06": 0.77}}], "other_atoms_within_4_Å": {"columns": "the atom (and its neighbours), its distance from the defect in Å, C_Q in MHz in the perfect film in r²SCAN, the same here in r²SCAN, LAK and HSE06, and η here in r²SCAN", "rows": ["In 2 (5 O and 1 H, was 6 O) 1.97 395 345 343 360 0.32", "O 88 (Ga3) 2.23 3.97 5.53 5.22 5.69 0.09", "Ga 66 (4 O, was 5 O) 2.28 5.2 22.6 22.5 23.2 0.65", "O 122 (In2Ga) 2.55 3.72 3.82 3.56 3.97 0.46", "O 150 (InGa2) 2.64 6.45 6.16 5.76 6.37 0.22", "O 160 (InGa2) 2.80 5.10 5.26 4.93 5.46 0.37", "O 74 (In2Ga2) 2.89 -2.89 -3.16 -3.03 -3.24 0.26", "O 151 (In2Ga2) 3.05 2.45 2.06 1.87 2.19 0.60", "O 132 (Ga3) 3.05 5.60 5.41 5.04 5.64 0.76", "Ga 17 (4 O) 3.10 10.6 11.7 11.7 11.9 0.78", "O 147 (Ga3) 3.21 4.83 4.70 4.39 4.90 0.55", "Ga 44 (4 O) 3.22 9.0 -6.5 -6.5 -6.8 0.38", "In 0 (6 O, was 5 O) 3.28 137 150 149 158 0.80", "O 140 (In2Ga2) 3.36 2.74 2.79 2.68 2.81 0.29", "O 73 (InGa2) 3.45 5.77 5.81 5.47 6.01 0.38", "O 169 (InGa2) 3.52 5.72 5.61 5.23 5.82 0.53", "In 3 (5 O) 3.70 316 321 315 337 0.71", "Ga 22 (5 O) 3.78 16.8 14.5 14.4 15.0 0.25", "Ga 25 (4 O) 3.83 -20.3 -24.5 -24.7 -25.5 0.30", "O 83 (Ga3) 3.84 6.69 6.70 6.29 6.92 0.26", "O 91 (InGa2) 3.94 4.79 -4.83 -4.53 -5.05 0.96"]}, "run_times": ["r²SCAN ground state, with core levels and field gradients, in VASP, 2 runs (180 atoms): 736 to 823 s each on 16 vCPUs (AMD EPYC).", "LAK ground state, with core levels and field gradients, in VASP (180 atoms): 708 s on 16 vCPUs (AMD EPYC).", "HSE06 ground state, with core levels and field gradients, in VASP (180 atoms): 4,210 s on 16 vCPUs (AMD EPYC)."]}